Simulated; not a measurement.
{"formula": "Ba2LaSbO6", "space_group": "R-3", "property": "point defect", "of": {"defect": "Sb vacancy"}, "method": {"name": "DD-RSH-CAM supercell at one k-point, with the atoms held where r²SCAN left them after a search in PBEsol, and corrected for its size", "program": "Our DFT code for the hybrid's energies, with VASP 6.6.1 for the search and the defect's orbitals, our DFT code for the band gap and the permittivities, and pydefect 0.10.1 for the correction", "known_error": "This sort of defect wasn't checked systematically, but donors' levels deeper than 0.1 eV were 0.4 eV from measured ones on average, and anion vacancies' 0.2 eV. Those checks against measurement, and any on this hybrid's levels in the notes, took its energies from VASP, and weren't repeated with our DFT code's, which are used here."}, "notes": ["Charges from +3 to −5 were calculated, in a supercell of 60 atoms whose images lie 10.5 Å apart. There, at one mean-value k-point, away from Γ, VASP relaxed 70 defect structures with PBEsol, and then, with r²SCAN, the best at each charge that the defect held. A relaxation stops, often at its first step in the second functional, once it is predicted to gain under 4 meV more in the first or 8 meV in the second, and that gain is counted. One that runs out of steps may have up to 50 meV left. The size correction (after Kumagai and Oba) uses a static permittivity of 20 to 27 by axis.", "Only the nearest neighbours are listed, so longer bonds may be left out.", "In our tests on nine oxides of Zn, Cd or main-group metals, DD-RSH-CAM's gap was always wider than the measured one, by 0.7 eV on average. So this gap may be too wide, and levels may lie nearer one edge or both than is given.", "The remaining notes are on the crystal's structure and ground state.", "The gap in r²SCAN is typically 20 to 30% too narrow, by our tests."], "caution": "Some of these results are doubtful; see the notes after them.", "structure": {"cell": {"a": 6.14, "c": 14.852}, "sites": [["Ba", "6c", 0, 0, 0.2517], ["La", "3a", 0, 0, 0], ["Sb", "3b", 0, 0, 0.5], ["O", "18f", 0.031, 0.4669, 0.2441]], "relaxed_in": "r²SCAN", "starting_structure": "a calculated one from the Materials Project"}, "values": {"host_band_gap_eV": 7.24, "stable_charges": [3, 2, 1, -1, -3, -5], "transition_levels": [{"charges": "+3/+2", "above_valence_band_eV": 2.34, "below_conduction_band_eV": 4.89}, {"charges": "+2/+1", "above_valence_band_eV": 2.7, "below_conduction_band_eV": 4.54}, {"charges": "+1/-1", "above_valence_band_eV": 2.98, "below_conduction_band_eV": 4.25}, {"charges": "-1/-3", "above_valence_band_eV": 3.3, "below_conduction_band_eV": 3.94}, {"charges": "-3/-5", "above_valence_band_eV": null, "below_conduction_band_eV": null}]}, "ground_state": {"method": "r²SCAN", "program": "our DFT code", "energy_above_hull_meV_per_atom": 0, "magnetic_order": "none"}, "notes_on_the_results": {"notes": ["VASP then ran DD-RSH-CAM on ten of the defect's structures and on the perfect cell, with the atoms held. Those are the states that were stable in r²SCAN or might become so, and the hybrid hasn't tested any other charge. The valence-band top is the perfect cell's highest level, moved by r²SCAN's step from its k-point to the true top, and the gap of 7.2 eV is DD-RSH-CAM's by our DFT code. These values leave out spin–orbit coupling, which hardly changes the ground state's gap. DD-RSH-CAM's share of exact exchange falls from 100% at short range to 25% at long range, which is the inverse of the crystal's electronic permittivity, and is half way between at 0.3 Å. Our DFT code then ran each of VASP's DD-RSH-CAM supercells again, with its own PAW files, starting from VASP's spins, and sought no other spin. The hybrid's energies and forces, the potentials for its size corrections and the perfect cell's levels are all our DFT code's. VASP's runs give only the shapes and heights of the defect's orbitals, which decide whether a state counts, and the atoms' shares of the spin.", "A hybrid can put a charge's structures and spins in another order than r²SCAN does, and tends to favour bonds between anions. So any other one that r²SCAN had relaxed was to be repeated too, if by r²SCAN's differences of energy it would come within 0.2 eV of being stable in DD-RSH-CAM, or within 0.8 eV where it has more such bonds than r²SCAN's choice. That added two runs, at a charge of +3 and −3, but none of them changes the stable states.", "As the Fermi level rises through the gap, the defect's charge goes from +3 to +2, then +1, then −1, then −3, then −5. (+3/+2) lies 2.34 eV above the valence-band top and 4.89 eV below the conduction-band bottom. (+2/+1) lies 2.70 eV above the valence-band top and 4.54 eV below the conduction-band bottom. (+1/−1) lies 2.98 eV above the valence-band top and 4.25 eV below the conduction-band bottom. It takes more than one electron at once (negative U), and there the charge 0 lies 0.27 eV higher. (−1/−3) lies 3.30 eV above the valence-band top and 3.94 eV below the conduction-band bottom. It takes more than one electron at once (negative U), and there the charge −2 lies 0.27 eV higher.", "At a charge of −5, its 6 nearest O (at first 2.00 Å away) move about 0.3 Å outwards. At a charge of −3, one O atom nearby moves 1.0 Å, and then has 1 O at 1.47 Å, while one other O atom moves 0.7 Å. At a charge of −1, one O atom nearby moves 1.0 Å, and then has 1 O at 1.47 Å, while 4 other O atoms move 0.6 to 1.0 Å, and 4 atoms have between them formed 2 O–O bonds of 1.47 Å. At a charge of +1, one O atom nearby moves 1.5 Å, and then has 2 O at 1.45 Å, while one other O atom moves 1.1 Å, and 5 atoms have between them formed 3 O–O bonds of 1.44 to 1.47 Å. At a charge of +2, with one unpaired electron and 84% of the atoms' spin on one O, one O atom nearby moves 1.5 Å, and then has 2 O at 1.43 Å, while one other O atom moves 1.1 Å, and 5 atoms have between them formed 3 O–O bonds of 1.43 Å.", "At a charge of 0, DD-RSH-CAM leaves a force of 4.4 eV/Å, net of any in the perfect cell, on an atom of a localised state that misses being stable by 0.27 eV, so that state might gain up to some tenths of an eV by relaxing.", "At a charge of +3 at least one starting structure didn't settle, or rearranged the whole cell, and is left out. At a charge of −3 or above, the vacancy's holes can bond the anions around it in many ways. So further starting structures brought those anions together, or moved one towards the empty site. The most promising new structures, if any, were also relaxed in r²SCAN, and count where it finds them clearly lower. A still lower one isn't ruled out. Much of the conduction-band bottom lies on La, whose 4f levels r²SCAN misplaces, so the defect's levels are less sure than usual. At a charge of −5 the correction for the cell's size is 2.4 eV. It takes the charge as a point, and hasn't been tested here at so high a charge, so what rests on that state is less sure than usual.", "Separate calculations, on this crystal or similar ones, suggest that, at a charge of −3, −4 or −5, the vacancy may have a lower structure than this search found, in which an atom of another element has left its own site for the empty one. So the values that this is estimated to change most aren't given, and others may be off by some tenths of an eV. The other values and notes are for the structures that were found, which may persist behind a barrier that wasn't calculated."]}, "run_times": {"this_property": ["Our DFT code, r²SCAN DFPT permittivity and Born charges with their ground state (10 atoms, 4×4×4 k-mesh, further k-points of its own for the field's response): 11 s on 16 vCPUs (AMD EPYC).", "Our DFT code, RPA@r²SCAN dielectric matrix at one q-point with its ground state (10 atoms, 4 k-points, 674 empty bands, 150 eV screening cutoff): 10 s on 16 vCPUs (AMD EPYC).", "Our DFT code, DD-RSH-CAM single point (10 atoms, 3×3×3 k-mesh): 22 s on 16 vCPUs (AMD EPYC).", "Our DFT code, DD-RSH-CAM's screened stand-in single point with band energies (10 atoms, 3×3×3 k-mesh, bands at 1 k-point): 28 s on 16 vCPUs (AMD EPYC).", "Our DFT code, r²SCAN single point (10 atoms, 4×4×4 k-mesh): 7 s on 4 vCPUs (AMD EPYC).", "Our DFT code, HSE06 single point with band energies (10 atoms, 3×3×3 k-mesh, bands at 1 k-point): 16 s on 16 vCPUs (AMD EPYC).", "Our DFT code, r²SCAN single point with band energies (10 atoms, 5×5×5 k-mesh, bands at 4 k-points): 10 s on 4 vCPUs (AMD EPYC).", "Our DFT code, r²SCAN DFPT Γ-point phonons, permittivity and Born charges with their ground state (10 atoms, 4×4×4 k-mesh, further k-points of its own for the field's response): 22 s on 16 vCPUs (AMD EPYC).", "pydefect, finite-size charge corrections, 109 runs: 1 to 4 s each on 4 vCPUs, summing to 4.5 min.", "Our DFT code, DD-RSH-CAM single point of a supercell, 13 runs (1 k-point): from 2.7 min (59 atoms) to 20 min (59 atoms, spin-polarised) on 4 vCPUs (Intel Xeon), summing to 2.0 h.", "Its runs, timed or not, include those on the perfect crystal, and the semilocal search for the defect's structures."]}}